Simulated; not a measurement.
{"formula": "Ra2ScNpO6", "space_group": "Fm-3m", "property": "relaxed structure and formation energy", "method": {"name": "r²SCAN", "program": "dft", "known_error": "On compounds of Pa to Cm in our tests, with or without rVV10, it missed over 50 measured formation enthalpies by 0.07 to 0.08 eV per atom and 147 volumes by 2.2% on average."}, "notes": ["DFT took every step of the relaxation. No distortion of lower symmetry was looked for, except any that an order of spins or orbitals brings, so the crystal may be unstable against one.", "The values with spin–orbit coupling rest on a further run, with no atom moved and the spins started along c. All the others leave it out. With Pa to Cm we haven't tested the coupling's effect on the formation energy against measurement, and it can differ much between functionals and between programs.", "The hull is built from a list of measured and predicted phases of these elements, in the same method. Most of those were relaxed by a learned potential and then loosely by DFT, which in a few left the potential's cell as it was.", "In our tests the cohesive energies of 22 transition metals missed by 0.4 eV per atom on average, and a compound carries its elements' errors in proportion.", "In our tests the cohesive energies of Th to Cm missed by up to 1 eV per atom.", "The formation energy is relative to bcc Ra, hcp Sc (ferromagnetic in r²SCAN, unlike the real metal; the moments lower that metal by about 40 meV per Sc atom), α-Np and O₂ molecules.", "Our list of phases has no other structure of this formula, so none was compared.", "Nearly all the compounds of Ra from which the hull is built are copies of like elements' compounds, so a missing competing phase is likelier than usual.", "A partly filled 5f shell has several states in r²SCAN, and a calculation can end in one that is up to 0.1 eV per atom above the lowest, with another gap and another ranking of the magnetic orders.", "The moments on neptunium are the spins alone, without the orbital moment, which opposes the spin and is usually as large or larger. The real moments on neptunium, and their order, may be quite different, or they may vanish.", "Radium and neptunium have no stable isotopes, so this crystal is radioactive.", "Its gap is called direct or indirect in the zone of the magnetic cell, which is twice as large as the crystal's primitive cell and folds its bands. r²SCAN puts the filled 5f levels of neptunium too high and the empty ones too low, so the real gap may be much wider than r²SCAN's, as it was by 1.5 to 2 eV in our tests of three dioxides.", "With spin–orbit coupling a gap in r²SCAN is usually too narrow, so it needn't be nearer the real one than the gap without.", "r²SCAN can choose the wrong magnetic order, or give one to a crystal that really has none."], "caution": "Some of these results are doubtful; see the notes after them.", "structure": {"cell": {"a": 8.572}, "sites": [["Ra", "8c", 0.25, 0.25, 0.25], ["Sc", "4a", 0, 0, 0], ["Np", "4b", 0.5, 0.5, 0.5], ["O", "24e", 0.2491, 0, 0]], "relaxed_in": "r²SCAN", "before_relaxation": {"source": "a guess, made by putting other elements into another crystal's structure, with its cell estimated from like compounds, by learned potentials and a fit to DFT's volumes", "space_group": "Fm-3m", "cell": {"a": 8.58}, "sites": [["Ra", "8c", 0.25, 0.25, 0.25], ["Sc", "4a", 0, 0, 0], ["Np", "4b", 0.5, 0.5, 0.5], ["O", "24e", 0.2492, 0, 0]]}}, "values": {"formation_energy_eV_per_atom": -3.407, "energy_above_hull_meV_per_atom": 0, "cohesive_energy_eV_per_atom": 6.24, "band_gap_eV": 1.03, "gap_is_direct": true, "least_direct_gap_eV": 1.03, "density_g_per_cm3": 8.75, "volume_Å3_per_atom": 15.75, "magnetic_order": "antiferromagnetic", "kind_of_order_is_decided_in_this_method": true, "net_moment_μB_per_formula_unit": 0.0, "formation_energy_with_spin_orbit_eV_per_atom": -3.422, "band_gap_with_spin_orbit_eV": 0.86, "dimensions_of_bonding": 3, "is_polar": false, "nearest_neighbours_Å": {"Sc–O": 2.14, "Np–O": 2.15, "Ra–O": 3.03}, "neighbours": {"Ra": "12 O at 3.03 Å [RaO₁₂ cuboctahedron]", "Sc": "6 O at 2.14 Å [ScO₆ octahedron]", "Np": "6 O at 2.15 Å [NpO₆ octahedron]", "O": "1 Sc at 2.14 Å, 1 Np at 2.15 Å and 4 Ra at 3.03 Å"}, "shortest_distances_of_other_pairs_Å": {"Ra–Sc": 3.71, "Ra–Np": 3.71}, "lowest_mixture_of_other_formulas": [{"formula": "Ra3NpO6", "space_group": "C2/m", "share_of_atoms": 0.5, "formation_energy_eV_per_atom": -3.075, "structure_is_by_analogy": true}, {"formula": "Sc2O3", "space_group": "Ia-3", "share_of_atoms": 0.25, "formation_energy_eV_per_atom": -3.857, "structure_is_from": "the Materials Project"}, {"formula": "RaNpO3", "space_group": "Pnma", "share_of_atoms": 0.25, "formation_energy_eV_per_atom": -3.373, "structure_is_by_analogy": true}], "energy_above_that_mixture_meV_per_atom": -61}, "notes_on_the_results": {"notes": ["Through its 12 O, Ra shares faces with 6 Ra, 4 Sc and 4 Np, and corners with 12 Ra. Through its 6 O, Sc shares faces with 8 Ra, and corners with 6 Np. Through its 6 O, Np shares faces with 8 Ra, and corners with 6 Sc.", "The relaxed crystal is itself among the listed phases, one built by analogy with a form of Ba₂ScUO₆.", "In its magnetic order, a distortion strains the crystal by up to 0.4%, which is averaged out in the structure that is given."]}, "run_times": {"relaxation_and_ground_state": ["r²SCAN single point, 12 runs: from 5 s (10 atoms, 6×6×6 k-mesh, light settings) to 54 s (20 atoms, 108 k-points, spin-polarised, light settings) on 4 vCPUs (Intel Xeon), summing to 5.1 min.", "r²SCAN single point, 6 runs (20 atoms, 108 k-points, spin-polarised): from 15 s to 21 s (both of those: light settings) on 16 vCPUs, summing to 1.8 min.", "r²SCAN relaxation, 3 runs (spin-polarised): from 26 s (10 atoms, 6×6×6 k-mesh, 4 steps) to 70 s (10 atoms, 5×5×5 k-mesh, 7 steps) on 16 vCPUs (Intel Xeon), summing to 2.3 min.", "r²SCAN single point with band energies, 2 runs (20 atoms, 108 k-points, spin-polarised): 18 s (bands at 7 k-points) and 34 s (bands at 40 k-points) on 16 vCPUs (Intel Xeon).", "r²SCAN single point with band energies (20 atoms, 25 k-points, bands at 9 k-points, spin-polarised): 39 s on 4 vCPUs (Intel Xeon).", "r²SCAN+SOC single point with band energies, 2 runs (20 atoms, 25 k-points): 4.0 min (bands at 9 k-points) and 12 min (with a search for the band edges over many further k-points) on 16 vCPUs (Intel Xeon).", "Together these used 5.8 vCPU-hours."]}}